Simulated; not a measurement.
{"formula": "CsYbGeS3", "space_group": "Cmcm", "property": "band gap", "method": {"name": "HSE06, without phonons or spin–orbit coupling", "program": "dft", "known_error": "In our tests HSE06 closed several narrow gaps, of up to 0.3 eV, and an optical one of 0.75 eV. A zero can also be false where the real crystal has a lower symmetry."}, "notes": ["The calculation keeps the crystal's symmetry, so it could miss a gap that needs orbitals or charges to order, or atoms to pair.", "The remaining notes are on the crystal's structure and ground state.", "r²SCAN binds trivalent Yb too weakly, by about 0.6 eV for each Yb atom beyond its usual error, and divalent YbCl₂ by 0.4, in our tests against measurement. It also puts Yb's filled 4f levels too high, which narrows the gap of a compound of divalent Yb or closes it."], "caution": "Some of these results are doubtful; see the notes after them.", "structure": {"cell": {"a": 4.468, "b": 14.524, "c": 10.522}, "sites": [["Cs", "4c", 0, 0.2578, 0.25], ["Yb", "4a", 0, 0, 0], ["Ge", "4c", 0, 0.5195, 0.25], ["S", "4c", 0, 0.9523, 0.25], ["S", "8f", 0, 0.3867, 0.5743]], "relaxed_in": "r²SCAN+rVV10", "starting_structure": "a calculated one from the Open Quantum Materials Database"}, "values": {"band_gap_eV": 0.0}, "ground_state": {"method": "r²SCAN+rVV10", "program": "dft", "energy_above_hull_meV_per_atom": 99, "band_gap_eV": 0.0, "band_gap_with_spin_orbit_eV": 0.0, "magnetic_order": "ferromagnetic", "kind_of_order_is_decided_in_this_method": false}, "notes_on_the_results": {"notes": ["HSE06 loses the moments that r²SCAN+rVV10 has, so its result is for a state without any.", "The remaining notes are on the crystal's structure and ground state.", "The magnetic order is undecided, since the lowest states are too close to rank with confidence. DFT often gives a metal weak moments that the real one lacks, so this one's may not be real.", "Spin–orbit coupling takes the ground state's density of states at the Fermi level from 0.81 to 1.41 per eV per atom. So large a change may come from a sharp peak, and is then unreliable."]}, "run_times": {"this_property": ["HSE06 single point with band energies (12 atoms, 48 k-points, bands at 8 k-points, spin-polarised): 11 min on 16 vCPUs (Intel Xeon)."]}}